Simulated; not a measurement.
{"formula": "Cd0.629Ge0.371Te", "space_group": "F-43m", "property": "random alloy", "of": {"alloy": "Cd1-xGexTe", "x": 0.371}, "method": {"name": "r²SCAN+rVV10 on a special quasirandom cell of 70 atoms, at 0 K and without the entropy of mixing; the gap is HSE06's without spin–orbit coupling, self-consistent on one k-point, plus what a dense mesh adds in the end members, and with degenerate band edges averaged", "program": "The DFT code, and icet 4.0 for the arrangement", "known_error": "In our tests on 14 alloys of tetrahedral semiconductors, the gap (with spin–orbit coupling, where that was calculated) was on average 0.2 eV narrower than the measured one (mostly at low temperature); and six alloys' interaction parameters lay on average 0.03 eV from those fitted to phase diagrams, usually above."}, "notes": ["The distances are means over each shared site's 4 nearest atoms in the structure that is given, and leave out any bond that the cell has formed since.", "The formation energy is relative to hcp Cd, diamond Ge and trigonal Te.", "Our list of phases has no other structure of this formula, so none was compared."], "caution": "Some of these results are doubtful; see the notes after them.", "values": {"band_gap_eV": 1.41, "band_gap_with_spin_orbit_eV": null, "gap_type": null, "bowing_at_this_x_eV": null, "end_members_gaps_in_this_structure_eV": {"CdTe": 1.57}, "mixing_energy_meV_per_atom": -26.6, "interaction_parameter_eV_per_shared_site": -0.228, "formation_energy_eV_per_atom": -0.232, "density_g_per_cm3": 5.79, "volume_Å3_per_atom": 32.27, "volume_above_vegards_law_percent": -6.9, "mean_lengths_of_the_given_structures_bonds_Å": {"Cd–Te": 2.85, "Ge–Te": 2.88}}, "structure": {"cell": {"a": 6.42}, "sites": [[{"Cd": 0.629, "Ge": 0.371}, "4a", 0, 0, 0], ["Te", "4c", 0.25, 0.25, 0.25]], "relaxed_in": "r²SCAN+rVV10", "starting_structure": "one between the relaxed CdTe and GeTe, both begun in the structure of CdTe, which is a measured one from the Crystallography Open Database"}, "ground_state": {"method": "r²SCAN+rVV10", "program": "dft", "energy_above_hull_meV_per_atom": 119}, "notes_on_the_results": {"notes": ["The cell didn't keep the structure that is given, since its atoms moved up to 1.2 Å from their sites and it was strained by 14%, so its values are those of a distorted form.", "The valence top has only 8% of its weight at Γ and the conduction bottom has only 26% of its weight at Γ, unlike an end member's, so the gap counts as neither direct nor indirect. It may be narrower in a larger cell.", "The gap with spin–orbit coupling has no value, since the valence top's levels lie 0.23 eV apart in this cell, and the coupling moves them differently. Taken as it stands, the coupling's change of −0.09 eV would give 1.32 eV.", "The bowing has no value, since GeTe has no gap in this structure.", "Among measured and predicted phases the hull is of CdTe (F-43m) and GeTe (R-3m), and lies 146 meV per atom below the end members in this structure, from which the mixing energy is taken.", "The structure is the supercell's average, in CdTe's symmetry, and the atoms lie up to 1.22 Å from its sites. A learned potential took the relaxation's first steps, and DFT finished it."]}, "run_times": {"this_property": ["r²SCAN+rVV10 single point, 9 runs (2 atoms): from 3 s (5×5×5 k-mesh) to 12 s (280 k-points) on 4 vCPUs, summing to 62 s.", "r²SCAN+rVV10 relaxation, 6 runs (2 atoms): from 5 s (5×5×5 k-mesh, 5 steps) to 11 s (14×14×14 k-mesh, 4 steps) on 4 vCPUs, summing to 49 s.", "r²SCAN+rVV10 relaxation (70 atoms, 2×2×2 k-mesh, 15 steps): 6.8 min on 16 vCPUs (AMD EPYC).", "r²SCAN+rVV10 single point with band energies, 7 runs (2 atoms): from 2 s (5×5×5 k-mesh, bands at 2 k-points) to 11 s (9×9×9 k-mesh, bands at 332 k-points) on 4 vCPUs, summing to 47 s.", "r²SCAN+rVV10 single point with band energies (70 atoms, 1 k-point, bands at 1 k-point): 24 s on 16 vCPUs (AMD EPYC).", "r²SCAN+rVV10+SOC single point with band energies, 3 runs (2 atoms): from 4 s (5×5×5 k-mesh, with a search for the band edges over many further k-points) to 11 s (35 k-points, bands at 3 k-points) on 4 vCPUs, summing to 21 s.", "r²SCAN+rVV10+SOC single point with band energies (70 atoms, 1 k-point, bands at 1 k-point): 93 s on 16 vCPUs (AMD EPYC).", "The learned potential PET-MAD, first guess at the structure, which DFT may not use (2 atoms): 10 s on 4 vCPUs (AMD EPYC).", "The learned potential PET-MAD, relaxations of the shaken end members, with the choice of their supercell (70 atoms): 1.7 min on 4 vCPUs (Intel Xeon).", "HSE06 single point with band energies, 3 runs (2 atoms, bands at 3 k-points): from 10 s (35 k-points) to 17 s (6×6×6 k-mesh) on 16 vCPUs (AMD EPYC), summing to 42 s.", "icet and the learned potential PET-MAD, search for a special quasirandom structure, and its relaxation to start DFT from (70 atoms): 88 s on 4 vCPUs (Intel Xeon).", "HSE06 single point with unfolded bands (70 atoms, 1 k-point, bands at 1 k-point): 11 min on 32 vCPUs (AMD EPYC).", "Together these used 8.7 vCPU-hours.", "Of these, the runs added for a random alloy's supercell (methods run: r²SCAN+rVV10, a learned potential, HSE06, r²SCAN+rVV10+SOC) used 8.7 vCPU-hours.", "A calculation may also rest on runs that weren't added for it.", "Its runs, timed or not, include those on its pure end members."]}}